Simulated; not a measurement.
{"formula": "BaLaZnRuO6", "space_group": "I-4", "property": "magnetic ground state among collinear orders", "method": {"name": "r²SCAN", "program": "dft", "known_error": "On insulators without a U in our tests, it told rightly whether a magnet has a net moment or is an antiferromagnet in 124 of 135, missed measured ordered moments by 0.4 μB on average, and gave an order to 9 of 22 that really have none. Its competing phases and elements may have used any of our builds. Put on one zero, their energies agreed within 0.13 meV per atom in nine of ten, but about one magnetic run in fifty ended in another state."}, "notes": ["The moments are spins alone, and a site's is that within a sphere whose radius is about 0.4 of its atom's shortest bond. That holds only a third to three quarters of a 4d or 5d ion's spin.", "A label such as O1 counts that element's sites, in the structure's order."], "caution": "Some of these results are doubtful; see the notes after them.", "values": {"magnetic_order": "antiferromagnetic", "kind_of_order_is_decided_in_this_method": true, "net_moment_μB_per_formula_unit": 0.0, "site_moments_μB": {"Ru": [1.55, -1.55], "O1": [0.13, -0.13], "O2": [0.12, -0.12]}, "list_of_orders": [{"order": "the ground state's order (spins opposed in all of the Ru–Ru pairs at 5.60 Å and half at 5.68 Å)", "energy_meV_per_magnetic_atom": -21}, {"order": "spins opposed in none of the Ru–Ru pairs at 5.60 Å and all at 5.68 Å", "energy_meV_per_magnetic_atom": -20}, {"order": "spins opposed in half of the Ru–Ru pairs at 5.60 Å and half at 5.68 Å", "energy_meV_per_magnetic_atom": -15.7}, {"order": "parallel spins", "energy_meV_per_magnetic_atom": 0}]}, "structure": {"cell": {"a": 5.602, "c": 8.131}, "sites": [["Ba", "2a", 0, 0, 0], ["La", "2b", 0, 0, 0.5], ["Zn", "2c", 0, 0.5, 0.25], ["Ru", "2d", 0, 0.5, 0.75], ["O", "4f", 0, 0.5, 0.5089], ["O", "8g", 0.1961, 0.2112, 0.7329]], "relaxed_in": "r²SCAN", "starting_structure": "a calculated one from the Materials Project"}, "ground_state": {"method": "r²SCAN", "program": "dft", "energy_above_hull_meV_per_atom": 21}, "notes_on_the_results": {"notes": ["By their coarse meshes of k-points, the list's energies can be several meV off.", "Spins are opposed in all of the Ru–Ru pairs at 5.60 Å and in half at 5.68 Å. The spins form alternating (110) layers, 4.0 Å apart.", "This is the lowest state found from five collinear starts. The list's distances and energies, per Ru, are from rougher runs with fewer k-points, on the structure relaxed from parallel spins. With the full k-points, and relaxed only where that promised a gain, this state lies 21 meV per Ru below parallel spins. Relaxing this order promised next to no gain, so its structure is the one to which the parallel start relaxed. The list leaves out the state without moments, which lies at +1017.", "Without a U, the gap in r²SCAN of a compound with moments on an open d shell can be several times too narrow.", "The ground state leaves out spin–orbit coupling, which is strong on Ru, and can change or remove the moments, and with them the order and any gap."]}}